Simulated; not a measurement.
{"formula": "GeNb(PO4)3", "space_group": "R3c", "property": "piezoelectric response", "method": {"name": "r²SCAN, from the Berry phases and stresses of strained cells, the Born charges and the vibrations at Γ, at 0 K", "program": "dft", "known_error": "In our tests of r²SCAN on three crystals like wurtzite, d₃₃ was 2 to 20% from the measured one, and a soft crystal's coefficients, or those whose electrons' and atoms' parts largely cancel, can be much further off."}, "notes": ["The remaining notes are on the crystal's structure and ground state.", "In a wide-gap oxide of Ti, V, Nb, Ta, Mo or W, the gap in r²SCAN is typically 0 to 15% below the measured edge of absorption, by our tests."], "values": {"largest_longitudinal_e_C_per_m2": null, "largest_longitudinal_d_pC_per_N": null, "largest_shear_d_pC_per_N": null, "size_of_hydrostatic_d_pC_per_N": null, "largest_longitudinal_g_mV_m_per_N": null, "largest_thickness_coupling_k2_percent": null, "largest_shear_thickness_coupling_k2_percent": null, "largest_clamped_film_e31f_C_per_m2": null, "largest_harvesting_figure_GPa": null, "e_C_per_m2": null, "d_pC_per_N": null}, "structure": {"cell": {"a": 8.474, "c": 21.699}, "sites": [["Ge", "6a", 0, 0, -0.0007], ["Nb", "6a", 0, 0, 0.2169], ["P", "18b", 0.0231, 0.2924, 0.104], ["O", "18b", 0.0166, 0.2045, 0.7625], ["O", "18b", 0.0523, 0.2049, 0.0472], ["O", "18b", 0.1606, 0.4732, 0.828], ["O", "18b", 0.193, 0.4747, 0.1131]], "relaxed_in": "r²SCAN", "starting_structure": "a calculated one from the Materials Project"}, "ground_state": {"method": "r²SCAN", "program": "dft", "energy_above_hull_meV_per_atom": 1, "magnetic_order": "none"}, "notes_on_the_results": {"notes": ["No reliable coefficients were found. A vibration at Γ is imaginary, at 41i cm⁻¹, so in r²SCAN the crystal would distort, unless zero-point motion or heat holds it. The response to a strain is given only at a minimum. That vibration's kinetic energy is 97% O. Moving the atoms along the vibration at 41i cm⁻¹ would lower the space group to R3."]}, "run_times": {"this_property": ["r²SCAN DFPT Γ-point phonons, permittivity and Born charges with their ground state (34 atoms, 3×3×3 k-mesh, further k-points of its own for the field's response): 66 s on 16 vCPUs (AMD EPYC)."]}}